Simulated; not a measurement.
{"formula": "Zr5FeRu4", "space_group": "P4/mmm", "property": "relaxed structure and formation energy", "method": {"name": "r²SCAN", "program": "dft", "known_error": "On magnetic metals in our tests, it missed measured formation enthalpies by 0.08 eV per atom and volumes by 2% on average. Its competing phases and elements may have used any of our builds. Put on one zero, their energies agreed within 0.13 meV per atom in nine of ten, but about one magnetic run in fifty ended in another state."}, "notes": ["A learned potential took the relaxation's first steps, and DFT finished it. No distortion of lower symmetry was looked for, except any that an order of spins or orbitals brings, so the crystal may be unstable against one.", "The hull is built from a list of measured and predicted phases of these elements, in the same method. Most of those were relaxed by a learned potential and then loosely by DFT, which in a few left the potential's cell as it was.", "In our tests the cohesive energies of 22 transition metals missed by 0.4 eV per atom on average, and a compound carries its elements' errors in proportion.", "The states at the Fermi level are averaged over about 0.1 eV.", "A label such as Zr1 counts that element's sites, in the structure's order.", "The formation energy is relative to ω-Zr (lower in r²SCAN than its usual form), ferromagnetic bcc Fe and hcp Ru.", "Our list of phases has no other structure of this formula, so none was compared.", "r²SCAN puts the magnetic metals Cr, Fe and Co too low in energy beside many of their compounds, so one that has been made can seem unstable, most of all where that element is among its competing phases. In our tests, the formation energies of CoSb, Co₂P, Zr₂Co, HfCo₂, FeGe, FeSi and Cr₃Si lay about 0.1 to 0.2 eV per atom above measured ones, but those of Pt's alloys with Cr or Fe (CrPt₃, FePt, FePt₃ and Fe₃Pt) lay about as far below.", "r²SCAN can give a metal moments that are too large, or that the real one lacks, and can choose the wrong order."], "values": {"formation_energy_eV_per_atom": -0.584, "energy_above_hull_meV_per_atom": 22, "cohesive_energy_eV_per_atom": 6.41, "band_gap_eV": 0.0, "states_at_fermi_level_per_eV_per_atom": 0.28, "unenhanced_sommerfeld_coefficient_mJ_per_K2_per_mol_of_atoms": 0.67, "density_g_per_cm3": 8.89, "volume_Å3_per_atom": 17.11, "magnetic_order": "antiferromagnetic", "kind_of_order_is_decided_in_this_method": true, "net_moment_μB_per_formula_unit": 0.0, "dimensions_of_bonding": 3, "is_polar": false, "nearest_neighbours_Å": {"Zr–Fe": 2.78, "Zr–Ru": 2.81}, "neighbours": {"Zr1": "8 Ru at 2.82 Å and 6 Zr (4 at 3.25 and 2 at 3.28 Å)", "Zr2": "8 Ru (4 at 2.81 and 4 at 2.82 Å) and 6 Zr (4 at 3.25, 1 at 3.27 and 1 at 3.28 Å)", "Zr3": "4 Fe at 2.78 Å, 4 Ru at 2.83 Å and 6 Zr (1 at 3.12, 4 at 3.25 and 1 at 3.27 Å)", "Fe": "8 Zr at 2.78 Å, 2 Ru at 3.22 Å and 4 Fe at 3.25 Å", "Ru1": "8 Zr at 2.82 Å and 6 Ru (5 at 3.25 and 1 at 3.26 Å)", "Ru2": "8 Zr (4 at 2.81 and 4 at 2.83 Å), 1 Fe at 3.22 Å and 5 Ru at 3.25 Å"}, "lowest_mixture_of_other_formulas": [{"formula": "ZrRu", "space_group": "Pm-3m", "share_of_atoms": 0.8, "formation_energy_eV_per_atom": -0.72, "structure_is_from": "the Materials Project"}, {"formula": "ZrFe2", "space_group": "Fd-3m", "share_of_atoms": 0.15, "formation_energy_eV_per_atom": -0.199, "structure_is_from": "the Materials Project"}, {"formula": "Zr", "share_of_atoms": 0.05}], "energy_above_that_mixture_meV_per_atom": 22}, "structure": {"cell": {"a": 3.249, "c": 16.21}, "sites": [["Zr", "1a", 0, 0, 0], ["Zr", "2g", 0, 0, 0.2021], ["Zr", "2g", 0, 0, 0.4037], ["Fe", "1d", 0.5, 0.5, 0.5], ["Ru", "2h", 0.5, 0.5, 0.1007], ["Ru", "2h", 0.5, 0.5, 0.3014]], "relaxed_in": "r²SCAN", "before_relaxation": {"source": "a calculated one from the Alexandria database", "space_group": "P4/mmm", "cell": {"a": 3.261, "c": 16.297}, "sites": [["Zr", "1a", 0, 0, 0], ["Zr", "2g", 0, 0, 0.2023], ["Zr", "2g", 0, 0, 0.4043], ["Fe", "1d", 0.5, 0.5, 0.5], ["Ru", "2h", 0.5, 0.5, 0.101], ["Ru", "2h", 0.5, 0.5, 0.3025]]}}, "notes_on_the_results": {"notes": ["Its electrons could fill whole bands, but these overlap the next by at least 0.73 eV."]}, "run_times": {"relaxation_and_ground_state": ["The learned potential PET-OMat, first guess at the structure, which DFT may not use (10 atoms): 10 s on 4 vCPUs (AMD EPYC).", "r²SCAN single point, 5 runs (10 atoms): from 11 s (288 k-points, light settings) to 38 s (484 k-points, spin-polarised) on 4 vCPUs (AMD EPYC), summing to 2.0 min.", "r²SCAN single point, 13 runs (spin-polarised): from 13 s (10 atoms, 576 k-points, light settings) to 1.7 min (40 atoms, 72 k-points, light settings) on 16 vCPUs (AMD EPYC), summing to 7.3 min.", "r²SCAN relaxation (10 atoms, 256 k-points, spin-polarised, 5 steps): 14 s on 16 vCPUs (AMD EPYC).", "r²SCAN single point (10 atoms, 256 k-points, spin-polarised, light settings): 56 s on 4 vCPUs (AMD EPYC).", "r²SCAN single point with band energies (20 atoms, 242 k-points, bands at 108 k-points, spin-polarised): 56 s on 16 vCPUs (AMD EPYC).", "Together these used 2.5 vCPU-hours."]}}